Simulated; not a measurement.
{"formula": "Tl2Ba2CaCu2O8", "space_group": "I4/mmm", "property": "sound speeds, the Debye temperature, and rough estimates of the thermal conductivity", "method": {"name": "Christoffel's equation for sound, starting from the crystal as relaxed in SCAN", "program": "VASP 6.6.1", "in_general": "The elastic constants, from strained cells in the ground state's own method, give the speeds and the Debye temperature. Cahill's model gives the conductivity of a glass, and Slack's formula a rough one for the crystal, with no scattering calculated and the anharmonicity guessed from Poisson's ratio. In our test on 51 measured crystals, with r²SCAN's elastic constants, Slack's was typically off by a factor of 2.6, either way. The ground state's own program gives the stresses. Our own scripts fit the elastic constants to them, and apply the published formulas.", "caveats": ["The ground state's runs didn't search the filling of the open d or f shell, so a state of lower energy, perhaps with a gap, may have been missed."]}, "structure": {"cell": {"a": 3.849, "c": 29.824}, "sites": [["Tl", "4e", 0, 0, 0.2878], ["Ba", "4e", 0, 0, 0.1165], ["Ca", "2a", 0, 0, 0], ["Cu", "4e", 0, 0, 0.4495], ["O", "4e", 0, 0, 0.2196], ["O", "4e", 0, 0, 0.3543], ["O", "8g", 0, 0.5, 0.052]], "relaxed_in": "SCAN", "starting_structure": "a calculated one from the Materials Project"}, "values": {"longitudinal_sound_speed_of_a_polycrystal_in_km/s": null, "shear_sound_speed_of_a_polycrystal_in_km/s": null, "Debye_mean_of_the_sound_speeds_in_km/s": null, "highest_sound_speed_in_any_direction_in_km/s": null, "lowest_sound_speed_in_any_direction_in_km/s": null, "acoustic_impedance_of_a_polycrystal_in_MRayl": null, "Debye_temperature_from_the_elastic_constants_in_K": null, "least_lattice_thermal_conductivity_at_300_K_by_Cahill's_model_in_W/(m_K)": null, "lattice_thermal_conductivity_at_300_K_by_Slack's_formula_in_W/(m_K)": null}, "notes_on_the_results": {"notes": ["Sound, from the elastic constants by VASP's SCAN: not settled, since a strained cell's calculation failed."]}, "run_times": {"this_calculation": ["The learned potential PET-OMat, finite-difference Hessian to precondition DFT's relaxation, 6 runs (30 atoms): 8 to 13 s each on 4 vCPUs (Intel Xeon), summing to 66 s.", "VASP, SCAN relaxation in a fixed cell for the elastic constants, unfinished (30 atoms, 9×9×9 k-mesh, spin-polarised): 5.0 h on 32 vCPUs (AMD EPYC).", "Together these used 160 vCPU-hours."]}}